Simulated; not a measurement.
{"formula": "ScFePH", "space_group": "P4/nmm", "property": "orbital make-up of the electronic states", "method": {"name": "r²SCAN, with Löwdin's projections of the states", "program": "our DFT code", "known_error": "In our tests on 61 crystals, our DFT code and VASP agreed within 0.05 eV on a centre and 1 point on a share nine times in ten, but another choice of orbitals often changes a share by 10 to 60% of itself, and typically moves a centre by 0.1 eV, or by 0.3 for an early metal's d and 0.7 for a metal's p."}, "notes": ["Our DFT code projects the states on free atoms' orbitals, made orthogonal by Löwdin's method, and our own script averages over energy, so counts and shares are approximate.", "A shell's centre is the mean energy of the middle 80% of its filled states, over all its element's atoms, and its marks are the means around their 10% and 90% points. Its count includes its share of the bonds, so a formally empty shell has one too.", "Energies are from the Fermi level, and states are counted down to −12 eV, or −17 for Sc 3d and P 3p. A shell may have gaps between its marks, so its centre is a mean and needn't be a level. Weight in a distant band can pull a mark far out, and the centre too.", "Densities of states are of both spins, and are converged to about 5%, except beside narrow peaks and in dips. Those at the Fermi level are averaged over about 0.1 eV, so beside a steep edge they take in its tail.", "The rest of the states lies in shells that aren't named, such as most elements' outer s, or in no orbital, as between the atoms. Most metals' empty p shells aren't projected on, so their neighbours' counts and shares take in part of that weight.", "The d shell of Sc is wide enough to take in part of the neighbours' states, so its weight in the filled states and at the Fermi level can be too high.", "The remaining notes are on the crystal's structure and ground state.", "In square sheets of Fe in tetrahedra, r²SCAN gives moments that are too large, and often a gap. Real crystals with such sheets are mostly metals, with smaller moments or, as in FeSe and LiFeAs, no magnetic order.", "r²SCAN can give a metal moments that are too large, or that the real one lacks, and can choose the wrong order."], "caution": "The crystal's structure or ground state is in some doubt; see the notes after the results.", "structure": {"origin_choice": 2, "cell": {"a": 3.541, "c": 7.696}, "sites": [["Sc", "2c", 0.25, 0.25, 0.3407], ["Fe", "2a", 0.75, 0.25, 0], ["P", "2c", 0.25, 0.25, 0.7944], ["H", "2b", 0.75, 0.25, 0.5]], "relaxed_in": "r²SCAN", "starting_structure": "a calculated one from the Alexandria database"}, "values": {"filled_shells": {"Sc 3d": {"electrons_per_atom": 1.9, "centre_eV": -3.44, "lower_mark_eV": -7.4, "upper_mark_eV": -0.8}, "Fe 3d": {"electrons_per_atom": 6.8, "centre_eV": -3.16, "lower_mark_eV": -5.4, "upper_mark_eV": -1.0}, "P 3p": {"electrons_per_atom": 4.0, "centre_eV": -4.36, "lower_mark_eV": -6.7, "upper_mark_eV": -1.4}, "H 1s": {"electrons_per_atom": 1.3, "centre_eV": -5.39, "lower_mark_eV": -7.5, "upper_mark_eV": -3.5}}, "states_at_the_fermi_level_per_eV_per_atom": 0.17, "mean_states_per_eV_per_atom_in_ranges_from_the_fermi_level": {"−1.5 to 0 eV": 0.38, "−0.3 to 0 eV": 0.14, "0 to 0.3 eV": 0.26, "0 to 1.5 eV": 0.58}, "shares_at_the_fermi_level_percent": {"Sc 3d": 39, "Fe 3d": 39, "P 3p": 13, "H 1s": 1, "the rest": 7}, "states_at_the_fermi_level_per_eV_per_atom_of_its_element": {"Sc 3d": 0.27, "Fe 3d": 0.27, "P 3p": 0.09, "H 1s": 0.009}}, "ground_state": {"method": "r²SCAN", "program": "our DFT code", "energy_above_hull_meV_per_atom": 0, "magnetic_order": "antiferromagnetic", "kind_of_order_is_decided_in_this_method": false}, "notes_on_the_results": {"notes": ["Within 1.5 eV of the Fermi level the density of states, per eV and atom and averaged over about 0.1 eV, is highest (0.87) at +1.45 eV. Within 1.5 eV of the Fermi level it is lowest (0.14) at −0.10 eV.", "The remaining notes are on the crystal's structure and ground state.", "The magnetic order is undecided, since the lowest states are too close to rank with confidence."]}, "run_times": {"this_property": ["Our DFT code, r²SCAN single point with density of states (16 atoms, 300 k-points, 1,805-point k-mesh for the density of states, spin-polarised): 33 s on 16 vCPUs (Intel Xeon)."]}}